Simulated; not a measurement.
{"formula": "BaAg8Al4", "space_group": "I4/mmm", "property": "electric field gradients and quadrupole couplings", "method": {"name": "r²SCAN", "program": "dft", "known_error": "In our tests on 74 crystals, 83 quadrupole couplings of various elements lay typically 10% from the measured ones, and within 25% four times in five, though small ones can be far off."}, "notes": ["The gradients are for atoms at rest. Vzz is the tensor's principal value of largest size. A coupling is the size of eQVzz/h, for the isotope's tabulated quadrupole moment Q (Stone, IAEA, INDC(NDS)-0833, 2021). A site's number counts its element's sites in the structure's order."], "caution": "Some of these results are doubtful; see the notes after them.", "values": {"sites": {"Ba": {"Vzz_1e21_V_per_m2": 2.17, "asymmetry": 0.0, "isotope": "137Ba", "quadrupole_coupling_size_MHz": 12.4, "highest_NQR_line_MHz": 6.19}, "Ag1": {"Vzz_1e21_V_per_m2": 3.67, "asymmetry": 0.85}, "Ag2": {"Vzz_1e21_V_per_m2": -3.93, "asymmetry": 0.3}, "Al": {"Vzz_1e21_V_per_m2": 0.79, "asymmetry": 0.68, "Vzz_axis": "at right angles to c", "isotope": "27Al", "quadrupole_coupling_size_MHz": 2.79, "highest_NQR_line_MHz": 0.779}}}, "structure": {"cell": {"a": 9.541, "c": 5.369}, "sites": [["Ba", "2a", 0, 0, 0], ["Ag", "8i", 0.3489, 0, 0], ["Ag", "8j", 0.2727, 0.5, 0], ["Al", "8f", 0.25, 0.25, 0.25]], "relaxed_in": "r²SCAN", "starting_structure": "a calculated one from the Alexandria database"}, "ground_state": {"method": "r²SCAN", "program": "dft", "energy_above_hull_meV_per_atom": 33, "magnetic_order": "none"}, "notes_on_the_results": {"notes": ["At Al, a coarser mesh of k-points changes the gradient by 6%.", "By Löwdin's projections, Al's p orbital along the axis of Vzz holds 0.95 electrons, and the two across it 0.87 each on average. These counts move charge from anions to cations, so they compare only between sites with like neighbours, and to about 0.03 electron. In our tests an imbalance of under 0.2 electron followed the gradient poorly.", "At Ba, Ag1 and Ag2, a coarser mesh of k-points may change the gradient by up to a quarter, or by 0.04 × 10²¹ V/m² where it is small.", "Where the asymmetry is near 1, Vzz's sign and axis say little."]}, "run_times": {"this_property": ["r²SCAN single point with electric field gradients (13 atoms, 768 k-points): 13 s on 16 vCPUs (AMD EPYC).", "r²SCAN single point with electric field gradients (13 atoms, 360 k-points): 22 s on 4 vCPUs (AMD EPYC).", "r²SCAN single point (13 atoms, 360 k-points): 30 s on 4 vCPUs (AMD EPYC).", "Together these used 6.9 vCPU-minutes."]}}